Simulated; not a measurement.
{"formula": "MnFe3As4", "space_group": "Pm", "property": "orbital make-up of the electronic states", "method": {"name": "r²SCAN, with Löwdin's projections of the states", "program": "our DFT code", "known_error": "In our tests on 61 crystals, our DFT code and VASP agreed within 0.05 eV on a centre and 1 point on a share nine times in ten, but another choice of orbitals often changes a share by 10 to 60% of itself, and typically moves a centre by 0.1 eV, or by 0.3 for an early metal's d and 0.7 for a metal's p."}, "notes": ["Our DFT code projects the states on free atoms' orbitals, made orthogonal by Löwdin's method, and our own script averages over energy, so counts and shares are approximate.", "A shell's centre is the mean energy of the middle 80% of its filled states, over all its element's atoms, and its marks are the means around their 10% and 90% points. Its count includes its share of the bonds, so a formally empty shell has one too.", "Energies are from the Fermi level, and states are counted down to −12 eV, or −17 for As 4s and As 4p. A shell may have gaps between its marks, so its centre is a mean and needn't be a level. Weight in a distant band can pull a mark far out, and the centre too.", "Densities of states are of both spins, and are converged to about 5%, except beside narrow peaks and in dips. Those at the Fermi level are averaged over about 0.1 eV, so beside a steep edge they take in its tail.", "The rest of the states lies in shells that aren't named, such as most elements' outer s, or in no orbital, as between the atoms. Most metals' empty p shells aren't projected on, so their neighbours' counts and shares take in part of that weight.", "The remaining notes are on the crystal's structure and ground state.", "r²SCAN puts the magnetic metals Cr, Fe and Co too low in energy beside many of their compounds, so one that has been made can seem unstable, most of all where that element is among its competing phases.", "r²SCAN can give a metal moments that are too large, or that the real one lacks, and can choose the wrong order."], "structure": {"cell": {"a": 5.574, "b": 3.417, "c": 6.176, "beta": 89.96}, "sites": [["Mn", "1a", 0, 0, 0], ["Fe", "1a", 0.4981, 0, 0.9134], ["Fe", "1b", 0.4858, 0.5, 0.4984], ["Fe", "1b", 0.987, 0.5, 0.4144], ["As", "1a", 0.2046, 0, 0.6279], ["As", "1a", 0.6996, 0, 0.2873], ["As", "1b", 0.2899, 0.5, 0.1359], ["As", "1b", 0.7773, 0.5, 0.7778]], "relaxed_in": "r²SCAN", "starting_structure": "a guess, made by putting other elements into another crystal's structure, and relaxing or resizing it with learned potentials"}, "values": {"filled_shells": {"Mn 3d": {"electrons_per_atom": 5.7, "centre_eV": -2.98, "lower_mark_eV": -5.0, "upper_mark_eV": -0.9}, "Fe 3d": {"electrons_per_atom": 6.8, "centre_eV": -2.48, "lower_mark_eV": -4.7, "upper_mark_eV": -0.5}, "As 4s": {"electrons_per_atom": 1.7, "centre_eV": -11.83, "lower_mark_eV": -13.4, "upper_mark_eV": -7.5}, "As 4p": {"electrons_per_atom": 3.7, "centre_eV": -4.21, "lower_mark_eV": -6.8, "upper_mark_eV": -1.5}}, "states_at_the_fermi_level_per_eV_per_atom": 0.29, "mean_states_per_eV_per_atom_in_ranges_from_the_fermi_level": {"−1.5 to 0 eV": 0.72, "−0.3 to 0 eV": 0.43, "0 to 0.3 eV": 0.31, "0 to 1.5 eV": 0.65}, "shares_at_the_fermi_level_percent": {"Fe 3d": 50, "Mn 3d": 21, "As 4p": 21, "As 4s": 2, "the rest": 6}, "states_at_the_fermi_level_per_eV_per_atom_of_its_element": {"Mn 3d": 0.49, "Fe 3d": 0.39, "As 4s": 0.014, "As 4p": 0.12}}, "ground_state": {"method": "r²SCAN", "program": "our DFT code", "energy_above_hull_meV_per_atom": 38, "magnetic_order": "ferrimagnetic"}, "notes_on_the_results": {"notes": ["Within 1.5 eV of the Fermi level the density of states, per eV and atom and averaged over about 0.1 eV, is highest (1.15) at +1.35 eV. Within 1.5 eV of the Fermi level it is lowest (0.28) at +0.05 eV."]}, "run_times": {"this_property": ["Our DFT code, r²SCAN single point with density of states (8 atoms, 420 k-points, 2,508-point k-mesh for the density of states, spin-polarised): 2.5 min on 16 vCPUs (AMD EPYC)."]}}